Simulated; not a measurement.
{"material": "HfO2 with Sr on 9.38% of the cation sites and compensating vacancies on 4.69% of the O sites, stress-free", "series": ["Fluorite oxides with 3 Sr on cation sites and 3 anion vacancies, in a cell of 32 formula units, stress-free: the host changes", "HfO2 with n Sr on cation sites and n anion vacancies, in a cell of 32 formula units, stress-free: the number n changes", "HfO2 with 3 X on cation sites and 3 anion vacancies, in a cell of 32 formula units, stress-free: the element X changes"], "method": "Plane-wave PAW DFT in our DFT code, with static nuclei, in a neutral periodic cell of 32 formula units, Hf29Sr3O61. Structures were searched with the learned potential PET-MAD, which also proposed the steps, and relaxed on r²SCAN+rVV10's forces at the k-point (¼, ¼, ¼). Values in r²SCAN, PBEsol and LDA are each relaxed again in that functional, on its own lattice, and HSE06's are single points on the r²SCAN+rVV10 structures. Energies, gaps and charges are taken on four k-points that include Γ, after a search for lower electronic states, which also tries spin in the main method, and in the others if the gap is narrow. A gap is between the last filled and the first empty level there, a defect's included. The smooth cutoff is centred at 570 eV, or 510 eV in HSE06. The cell's edges are free and its angles held, but for the monoclinic phase's own. The polar phase's long axis is a, its polar and spacer layers alternate along b, and its polar axis is c. Space groups are those of the pure oxides. Each phase was tested for a plateau by relaxing its atoms further, towards 0.001 eV/Å, and then its cell if they moved, and any fall of over 0.5 meV per formula unit was kept. The cations are in one fixed quasi-random arrangement. Coordinations are Hoppe's effective ones, with their weighted bond lengths. PET-MAD tried each compensating vacancy or guest anion on each site in turn, separately in each stress-free phase. With several such vacancies that reaches only a few of their arrangements, so a phase's lowest one may lie several to tens of meV per formula unit under the one that is given. The search for the tetragonal phase leans against forms in which Hf and Zr lose their eighth bond, and of two searches for a sevenfold phase, one that keeps it whole is preferred to one that half collapses. Two cells' levels are lined up by the mean electrostatic potential at their O atoms. There is no vibrational, surface or interface energy.", "known_errors": ["The checks against measurements give mean differences, for r²SCAN+rVV10 unless another method is named. Our marks were set beforehand. A value's is in brackets, and changes between compositions or stresses have to be within 50% of their size, with 80% going the right way.", "The polar phase's lattice constants, against measured ones of HfO2 with Ce, Y or Zr and of ZrO2: 0.6% off on 16 values (mark 1%). This met our marks.", "The HSE06 gap, against a film of Hf0.5Zr0.5O2: 6% too high on 1 value (mark 10%). This met our marks.", "The tetragonal phase's energy over the monoclinic's at 0 K, against the heats of that change in hot HfO2 and ZrO2: 28% too high on 2 values (mark 30%); the change is 98% off. This missed our marks.", "Whether the dopants with which one lab found a high remanent polarisation (Y, La, Sr, Ba, Nd, Sm and Er) favour polar over monoclinic HfO2, at 6.25%, more than those with a low one (Al, Ga, In, Mg, Co and Ni): 42 of 42 pairs go the right way. This met our marks. The order within either group wasn't tested.", "Which way HfO2's phases move with more Y, Sr, Ba, Mg or Ce, against experiment: 5 of 6 go the right way. This met our marks. The wrong one is Mg's.", "Other dopants weren't checked, nor the effects of vacancies or strain.", "VASP's r²SCAN+rVV10 differs by 6% on 23 energies (of 36 meV per formula unit on average).", "In undoped crystals, on 33 energies (of 47 meV per formula unit on average), the differences from the RPA are 6% for r²SCAN+rVV10, 33% for r²SCAN, 13% for PBEsol, 35% for LDA and 50% for HSE06.", "A doped cell's stress-free phases are searched twice, the second time harder. So a lower form may remain.", "Another quasi-random arrangement of the dopants changed 84 energies between phases by 24% on average, and 28 meV per formula unit at most."], "doubts": ["Some of these results are doubtful; see the notes after them."], "energy_over_the_polar_phase_meV_per_formula_unit": {"monoclinic (P2₁/c)": {"r²SCAN+rVV10": -44.5, "r²SCAN": -58.9, "HSE06": -69.1, "methods_agree_on_the_sign": "yes among these, but the polar phase isn't kept in PBEsol and LDA"}, "antipolar orthorhombic (Pbca)": {"r²SCAN+rVV10": -59.9, "r²SCAN": -57.3, "HSE06": -53.1, "methods_agree_on_the_sign": "yes among these, but the polar phase isn't kept in PBEsol and LDA"}, "tetragonal (P4₂/nmc)": {"r²SCAN+rVV10": -72.8, "r²SCAN": -68.8, "HSE06": -68.7, "methods_agree_on_the_sign": "yes among these, but the polar phase isn't kept in PBEsol and LDA"}}, "lowest_of_these": {"r²SCAN+rVV10": "tetragonal", "r²SCAN": "tetragonal", "HSE06": "monoclinic or tetragonal (within 2 meV)"}, "r²SCAN+rVV10_over_the_polar_phase_in_two_other_quasi_random_arrangements_searched_once_meV_per_formula_unit": [{"monoclinic": -45.8, "antipolar": -52.6, "tetragonal": -84.2}, {"monoclinic": -33.0, "antipolar": -32.9, "tetragonal": -89.6}], "changes": {"from": "HfO2, stress-free", "the monoclinic (P2₁/c) phase's energy over the polar phase's, in meV per formula unit": {"r²SCAN+rVV10": -0.3, "r²SCAN": 2.8, "HSE06": 0.2, "methods_agree_on_the_sign": "too close to tell among these, but the polar phase isn't kept in PBEsol and LDA"}, "the antipolar orthorhombic (Pbca) phase's energy over the polar phase's, in meV per formula unit": {"r²SCAN+rVV10": -40.1, "r²SCAN": -41.3, "HSE06": -39.7, "methods_agree_on_the_sign": "yes among these, but the polar phase isn't kept in PBEsol and LDA"}, "the tetragonal (P4₂/nmc) phase's energy over the polar phase's, in meV per formula unit": {"r²SCAN+rVV10": -154.1, "r²SCAN": -151.5, "HSE06": -145.9, "methods_agree_on_the_sign": "yes among these, but the polar phase isn't kept in PBEsol and LDA"}, "the polar phase's gap, in eV": {"r²SCAN+rVV10": -0.58, "r²SCAN": -0.52, "HSE06": -0.66, "methods_agree_on_the_sign": "yes among these, but the polar phase isn't kept in PBEsol and LDA"}, "the polar phase's last filled and first empty levels, in eV": {"HSE06": [0.21, -0.46]}}, "phases": {"polar orthorhombic (Pca2₁)": {"search": "PET-MAD relaxed 467 starts, of which 166 kept this phase, and r²SCAN+rVV10 refined 9.", "r²SCAN+rVV10": {"a_b_c_A": [5.219, 5.099, 5.124], "volume_per_cation_site_A3": 34.09, "by_element": {"Sr": {"coordination": 7.0, "bond_A": 2.459, "bader_charge_e": 1.6}, "Hf": {"coordination": 6.3, "bond_A": 2.118, "bader_charge_e": 2.72}, "O": {"coordination": 3.2, "bond_A": 2.126, "bader_charge_e": -1.37}}, "mean_anion_shifts_from_fluorite_A": {"tetragonal_along_a": 0.256, "polar_along_c": 0.201, "antipolar_along_c": 0.207}, "rms_shift_from_the_pure_phase_A": 0.33}, "r²SCAN": {"a_b_c_A": [5.24, 5.11, 5.142]}, "gap_eV": {"r²SCAN+rVV10": 4.4, "r²SCAN": 4.46, "HSE06": 5.48}, "lowest_sites_found": [{"what": "anion vacancy", "bonded_sites": ["Hf", "Hf", "Hf", "Hf"], "nearest_dopant_A": 4.1, "nearest_vacancy_A": 5.3}, {"what": "anion vacancy", "bonded_sites": ["Hf", "Hf", "Hf"], "nearest_dopant_A": 3.6, "nearest_vacancy_A": 5.8}, {"what": "anion vacancy", "bonded_sites": ["Hf", "Hf", "Hf"], "nearest_dopant_A": 3.7, "nearest_vacancy_A": 5.3}]}, "monoclinic (P2₁/c)": {"search": "PET-MAD relaxed 355 starts, of which 243 kept this phase, and r²SCAN+rVV10 refined 5.", "r²SCAN+rVV10": {"a_b_c_A": [5.324, 5.156, 5.184], "angles_deg": [90.0, 90.0, 98.5], "volume_per_cation_site_A3": 35.19, "by_element": {"Sr": {"coordination": 6.4, "bond_A": 2.421, "bader_charge_e": 1.59}, "Hf": {"coordination": 6.4, "bond_A": 2.117, "bader_charge_e": 2.71}, "O": {"coordination": 3.3, "bond_A": 2.126, "bader_charge_e": -1.37}}}, "r²SCAN": {"a_b_c_A": [5.342, 5.172, 5.195], "angles_deg": [90.0, 90.0, 98.6]}, "PBEsol": {"a_b_c_A": [5.32, 5.156, 5.187], "angles_deg": [90.0, 90.0, 98.8]}, "LDA": {"a_b_c_A": [5.27, 5.111, 5.146], "angles_deg": [90.0, 90.0, 98.8]}, "gap_eV": {"r²SCAN+rVV10": 4.06, "r²SCAN": 4.14, "PBEsol": 3.67, "LDA": 3.59, "HSE06": 5.22}, "last_filled_and_first_empty_levels'_shifts_from_the_polar_phase_eV": {"HSE06": [-0.17, -0.43]}, "lowest_sites_found": [{"what": "anion vacancy", "bonded_sites": ["Hf", "Hf", "Sr"], "nearest_dopant_A": 2.1, "nearest_vacancy_A": 2.9}, {"what": "anion vacancy", "bonded_sites": ["Hf", "Hf", "Sr"], "nearest_dopant_A": 2.0, "nearest_vacancy_A": 2.9}, {"what": "anion vacancy", "bonded_sites": ["Hf", "Hf", "Hf"], "nearest_dopant_A": 3.6, "nearest_vacancy_A": 5.5}]}, "antipolar orthorhombic (Pbca)": {"search": "PET-MAD relaxed 363 starts, of which 222 kept this phase, and r²SCAN+rVV10 refined 7.", "r²SCAN+rVV10": {"a_b_c_A": [5.259, 5.026, 5.136], "volume_per_cation_site_A3": 33.94, "by_element": {"Sr": {"coordination": 6.5, "bond_A": 2.468, "bader_charge_e": 1.6}, "Hf": {"coordination": 6.4, "bond_A": 2.119, "bader_charge_e": 2.71}, "O": {"coordination": 3.2, "bond_A": 2.124, "bader_charge_e": -1.37}}}, "r²SCAN": {"a_b_c_A": [5.27, 5.044, 5.151]}, "PBEsol": {"a_b_c_A": [5.256, 5.027, 5.134]}, "LDA": {"a_b_c_A": [5.212, 4.982, 5.088]}, "gap_eV": {"r²SCAN+rVV10": 4.48, "r²SCAN": 4.56, "PBEsol": 3.96, "LDA": 3.9, "HSE06": 5.58}, "last_filled_and_first_empty_levels'_shifts_from_the_polar_phase_eV": {"HSE06": [-0.3, -0.2]}, "lowest_sites_found": [{"what": "anion vacancy", "bonded_sites": ["Hf", "Hf", "Sr"], "nearest_dopant_A": 2.0, "nearest_vacancy_A": 5.2}, {"what": "anion vacancy", "bonded_sites": ["Hf", "Hf", "Hf"], "nearest_dopant_A": 3.5, "nearest_vacancy_A": 4.8}, {"what": "anion vacancy", "bonded_sites": ["Hf", "Hf", "Sr"], "nearest_dopant_A": 2.0, "nearest_vacancy_A": 4.8}]}, "tetragonal (P4₂/nmc)": {"search": "PET-MAD relaxed 411 starts, of which 220 kept this phase, and r²SCAN+rVV10 refined 18.", "r²SCAN+rVV10": {"a_b_c_A": [5.101, 5.125, 5.152], "volume_per_cation_site_A3": 33.67, "by_element": {"Sr": {"coordination": 6.9, "bond_A": 2.45, "bader_charge_e": 1.59}, "Hf": {"coordination": 6.6, "bond_A": 2.133, "bader_charge_e": 2.72}, "O": {"coordination": 3.4, "bond_A": 2.146, "bader_charge_e": -1.37}}, "rms_shift_from_the_pure_phase_A": 0.39, "share_of_Hf_and_Zr_with_eight_bonds_of_those_that_vacancies_allow": 0.33}, "r²SCAN": {"a_b_c_A": [5.12, 5.132, 5.173]}, "PBEsol": {"a_b_c_A": [5.097, 5.122, 5.15]}, "LDA": {"a_b_c_A": [5.053, 5.078, 5.101]}, "gap_eV": {"r²SCAN+rVV10": 4.72, "r²SCAN": 4.69, "PBEsol": 4.17, "LDA": 4.15, "HSE06": 5.9}, "last_filled_and_first_empty_levels'_shifts_from_the_polar_phase_eV": {"HSE06": [-0.21, 0.21]}, "lowest_sites_found": [{"what": "anion vacancy", "bonded_sites": ["Hf", "Hf", "Hf", "Sr"], "nearest_dopant_A": 2.1, "nearest_vacancy_A": 3.3}, {"what": "anion vacancy", "bonded_sites": ["Hf", "Hf", "Sr", "Sr"], "nearest_dopant_A": 2.1, "nearest_vacancy_A": 3.3}, {"what": "anion vacancy", "bonded_sites": ["Hf", "Hf", "Hf", "Sr"], "nearest_dopant_A": 2.1, "nearest_vacancy_A": 3.3}]}, "non-polar orthorhombic (Pbcn)": {"search": "PET-MAD relaxed 531 starts, of which 73 kept this phase, and r²SCAN+rVV10 refined 11.", "not_found": "In r²SCAN+rVV10 it relaxed to a structure nearer to the polar phase. It ended 0.22 Å rms from the pure polar phase, with 1 atom over 0.7 Å from its sites, and 14% of the way to another variant of it. That end lies at +20.7 meV per formula unit from the polar phase."}}, "r²SCAN+rVV10_structure_of_the_polar_phase": {"cell_A": [[10.437, 0.0, 0.0], [0.0, 10.197, 0.0], [0.0, 0.0, 10.248]], "fractional_positions": {"Sr": "0.0048 0.9861 0.9988; 0.2546 0.5189 0.2655; 0.4962 0.5003 0.4959", "Hf": "0.0154 0.0085 0.4928; 0.9908 0.2375 0.2447; 0.9838 0.2413 0.7555; 0.0159 0.4933 0.0192; 0.0115 0.5052 0.5133; 0.9902 0.7391 0.2522; 0.9548 0.7573 0.7348; 0.2387 0.0112 0.2497; 0.2311 0.0097 0.7462; 0.2621 0.2469 0.9963; 0.2572 0.2502 0.5118; 0.2376 0.5014 0.7447; 0.2841 0.7515 0.0066; 0.2413 0.7513 0.5215; 0.4968 0.0083 0.0058; 0.5284 0.0250 0.5018; 0.4813 0.2402 0.2386; 0.4882 0.2346 0.7544; 0.5148 0.5048 0.0006; 0.5124 0.7534 0.2397; 0.4864 0.7438 0.7392; 0.7409 0.0111 0.2401; 0.7472 0.0111 0.7382; 0.7654 0.2443 0.0041; 0.7763 0.2464 0.4943; 0.7372 0.5002 0.2528; 0.7270 0.5056 0.7476; 0.7713 0.7274 0.0097; 0.7564 0.7341 0.4834", "O": "0.1364 0.1465 0.1295; 0.1313 0.1526 0.3746; 0.1292 0.1396 0.6232; 0.1225 0.1497 0.8664; 0.0691 0.4050 0.1820; 0.1961 0.4345 0.4846; 0.0640 0.4099 0.6914; 0.1807 0.4255 0.9254; 0.1311 0.6521 0.0855; 0.1039 0.6541 0.3990; 0.1187 0.6504 0.6632; 0.1043 0.8850 0.1913; 0.1838 0.9189 0.4316; 0.0693 0.9029 0.6608; 0.1789 0.8679 0.8883; 0.3773 0.1139 0.1177; 0.4003 0.0494 0.3584; 0.3860 0.1163 0.6172; 0.3595 0.1041 0.8723; 0.3342 0.3426 0.1524; 0.4091 0.3050 0.4060; 0.3249 0.3395 0.6846; 0.4382 0.3358 0.9233; 0.4085 0.6279 0.1242; 0.3760 0.7156 0.3837; 0.3628 0.6212 0.6354; 0.3591 0.6095 0.8791; 0.3599 0.8732 0.1472; 0.3372 0.8655 0.6543; 0.4461 0.8483 0.9054; 0.6269 0.1363 0.1231; 0.6351 0.1418 0.3726; 0.6384 0.1519 0.6213; 0.6102 0.1079 0.8725; 0.5734 0.4029 0.1730; 0.6920 0.3984 0.4173; 0.5733 0.4036 0.6997; 0.6888 0.4138 0.9309; 0.6433 0.6306 0.1222; 0.6247 0.6421 0.3599; 0.6343 0.6511 0.6266; 0.6199 0.6475 0.8759; 0.6154 0.8862 0.1168; 0.6400 0.8874 0.3873; 0.5821 0.9089 0.6663; 0.8718 0.1149 0.1297; 0.8758 0.1055 0.3724; 0.8875 0.1091 0.6235; 0.8496 0.1269 0.8648; 0.8268 0.3445 0.1717; 0.9482 0.3396 0.4266; 0.8237 0.3517 0.6671; 0.9333 0.3387 0.9308; 0.8841 0.6048 0.1308; 0.8676 0.6015 0.3774; 0.8730 0.6145 0.6237; 0.8998 0.6211 0.8829; 0.8490 0.8494 0.1505; 0.9160 0.8514 0.4010; 0.8244 0.8609 0.6273; 0.8284 0.8655 0.8703"}}, "notes_on_the_results": {"doubts": ["The cell that is listed as the polar phase is strongly distorted, and lies 27% of the way to the tetragonal phase. The other energies count from it.", "In PBEsol, the polar phase relaxed to a structure nearer to the cubic phase. It ended 0.37 Å rms from the pure cubic phase, with 5 atoms over 0.7 Å from its sites, and 15% of the way to the polar phase.", "In LDA, the polar phase relaxed to a structure nearer to the cubic phase. It ended 0.30 Å rms from the pure cubic phase, with 4 atoms over 0.7 Å from its sites, and 16% of the way to the polar phase.", "The cell that is listed as tetragonal is so only on average. It has distorted with the cell's own period, and only 33% of the Hf and Zr that could have eight bonds keep them. An undistorted tetragonal phase would lie higher."]}, "run_times": ["one phase's search with PET-MAD, and its r²SCAN+rVV10 relaxations in our DFT code, 13 runs (93 atoms): 1,266 to 4,812 s each on 4 vCPUs (AMD EPYC).", "one phase's search with PET-MAD, and its r²SCAN+rVV10 relaxations in our DFT code, 7 runs (93 atoms): 2,511 to 8,329 s each on 8 vCPUs (AMD EPYC).", "tighter r²SCAN+rVV10 relaxations of the phases in our DFT code, 12 runs (93 atoms): 57 to 160 s each on 8 vCPUs (AMD EPYC, Intel Xeon).", "r²SCAN+rVV10 single points in our DFT code, with a search for lower electronic states and Bader charges (93 atoms): 585 s on 16 vCPUs (AMD EPYC).", "the phases, bands and saddle relaxed again in r²SCAN, in our DFT code, with steps from PET-MAD (93 atoms): 226 s on 8 vCPUs (AMD EPYC).", "tighter r²SCAN relaxations of the phases in our DFT code (93 atoms): 283 s on 8 vCPUs (AMD EPYC).", "r²SCAN single points in our DFT code, with a search for lower electronic states (93 atoms): 165 s on 16 vCPUs (AMD EPYC).", "the phases, bands and saddle relaxed again in PBEsol, in our DFT code, with steps from PET-MAD (93 atoms): 269 s on 8 vCPUs (AMD EPYC).", "tighter PBEsol relaxations of the phases in our DFT code (93 atoms): 252 s on 8 vCPUs (Intel Xeon).", "PBEsol single points in our DFT code, with a search for lower electronic states (93 atoms): 29 s on 16 vCPUs (AMD EPYC).", "the phases, bands and saddle relaxed again in LDA, in our DFT code, with steps from PET-MAD (93 atoms): 215 s on 8 vCPUs (AMD EPYC).", "tighter LDA relaxations of the phases in our DFT code (93 atoms): 196 s on 8 vCPUs (Intel Xeon).", "LDA single points in our DFT code, with a search for lower electronic states (93 atoms): 65 s on 16 vCPUs (Intel Xeon).", "HSE06 single points in our DFT code, with a search for lower electronic states (93 atoms): 46 s on one H200.", "r²SCAN+rVV10 single points in our DFT code, with a search for lower electronic states (93 atoms): 178 s on 8 vCPUs (AMD EPYC).", "r²SCAN+rVV10 single points in our DFT code, with a search for lower electronic states (93 atoms): 104 s on 16 vCPUs (AMD EPYC)."]}